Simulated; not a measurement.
{"formula": "Sr2GeO4", "space_group": "Pna2_1", "property": "point defect", "of": {"defect": "Cl on O's site", "site": ["O", "4a", 0.1364, 0.3313, 0.6134]}, "method": {"name": "HSE06 supercell at one k-point, with the atoms held where r²SCAN left them after a search in PBEsol, and corrected for its size", "program": "VASP 6.6.1, with our DFT code for the band gap and the permittivities, and pydefect 0.10.1 for the correction", "known_error": "Twenty donors' levels were 0.13 eV from measured ones on average, but the eight deeper than 0.1 eV were 0.3 off and the worst 1.2."}, "notes": ["Only the nearest neighbours are listed, so longer bonds may be left out.", "The remaining notes are on the crystal's structure and ground state.", "The gap in r²SCAN is typically 20 to 30% too narrow, by our tests."], "caution": "Some of these results are doubtful; see the notes after them.", "structure": {"cell": {"a": 14.306, "b": 5.877, "c": 9.936}, "sites": [["Sr", "4a", 0.0442, 0.2237, 0], ["Sr", "4a", 0.1209, 0.203, 0.3672], ["Sr", "4a", 0.1286, 0.728, 0.7721], ["Sr", "4a", 0.2035, 0.7088, 0.142], ["Ge", "4a", 0.0207, 0.2723, 0.6536], ["Ge", "4a", 0.2355, 0.7188, 0.486], ["O", "4a", 0.005, 0.0458, 0.7651], ["O", "4a", 0.0301, 0.4782, 0.2221], ["O", "4a", 0.0433, 0.7865, 0.0051], ["O", "4a", 0.1232, 0.82, 0.5186], ["O", "4a", 0.1364, 0.3313, 0.6134], ["O", "4a", 0.2025, 0.1444, 0.135], ["O", "4a", 0.2038, 0.4652, 0.9305], ["O", "4a", 0.2478, 0.5074, 0.3624]], "relaxed_in": "r²SCAN", "starting_structure": "a calculated one from the Materials Project"}, "values": {"host_band_gap_eV": 5.47, "stable_charges": [1, -1], "transition_levels": [{"charges": "+1/-1", "above_valence_band_eV": 4.15, "below_conduction_band_eV": 1.32}]}, "ground_state": {"method": "r²SCAN", "program": "our DFT code", "energy_above_hull_meV_per_atom": 0, "magnetic_order": "none"}, "notes_on_the_results": {"notes": ["Charges from +1 to −1 were calculated, in a supercell of 112 atoms whose images lie 11.5 Å apart. There, at one mean-value k-point, away from Γ, VASP relaxed eleven defect structures with PBEsol, and then, with r²SCAN, the best at each charge that the defect held. A relaxation stops, often at its first step in the second functional, once it is predicted to gain under 4 meV more in the first or 8 meV in the second, and that gain is counted. One that runs out of steps may have up to 50 meV left. The size correction (after Kumagai and Oba) uses a static permittivity of 12.1 to 13.5 by axis. Of three sites it is on the one that is lowest at a charge of +1, by 0.09 and 0.12 eV in PBEsol. Its other charges were started only there, and on another site its levels may differ. Of the eight sites that O has, only three were calculated.", "VASP then ran HSE06 on three of the defect's structures and on the perfect cell, with the atoms held. Those are the states that were stable in r²SCAN or might become so, and the hybrid hasn't tested any other charge. The valence-band top is the perfect cell's highest level, moved by r²SCAN's step from its k-point to the true top, and the gap of 5.5 eV is HSE06's by our DFT code.", "As the Fermi level rises through the gap, the defect's charge goes from +1 to −1. (+1/−1) lies 4.15 eV above the valence-band top and 1.32 eV below the conduction-band bottom. It takes more than one electron at once (negative U), and there the charge 0 lies 0.25 eV higher.", "Counting from the valence-band top, the study from r²SCAN's energies, in the same gap, has (+1/−1) at 4.10 eV.", "At a charge of +1, it has 1 Ge at 2.18 Å and 3 Sr at 2.71 to 2.94 Å, where O had 1 Ge at 1.74 Å and 3 Sr at 2.42 to 2.82 Å. At a charge of −1, it has 3 Sr at 2.64 to 2.87 Å, 6 O at 2.85 to 3.18 Å and 2 Ge at 2.92 to 3.00 Å, where O had 2 Ge at 1.74 to 2.97 Å, 3 Sr at 2.42 to 2.82 Å and 6 O at 2.85 to 3.14 Å, and one Ge atom has moved 1.3 Å away from the defect's site.", "HSE06 often makes so wide a gap too narrow, by a few tenths of an eV or, in the widest, by over 2 eV, so levels may lie further from one edge or both than is given, and one just inside the true gap may be missed."]}, "run_times": {"this_property": ["Our DFT code, r²SCAN single point (56 atoms, 12 k-points): 36 s on 4 vCPUs (AMD EPYC).", "Our DFT code, HSE06 single point (56 atoms, 8 k-points): 2.8 min on 32 vCPUs (AMD EPYC).", "Our DFT code, r²SCAN single point with band energies (56 atoms, 30 k-points, bands at 4 k-points): 22 s on 16 vCPUs (AMD EPYC).", "Our DFT code, r²SCAN DFPT Γ-point phonons, permittivity and Born charges with their ground state (56 atoms, 12 k-points, further k-points of its own for the field's response): 6.8 min on 16 vCPUs (AMD EPYC).", "pydefect, finite-size charge corrections, 12 runs: 2 to 3 s each on 4 vCPUs, summing to 27 s.", "Its runs, timed or not, include those on the perfect crystal, and the semilocal search for the defect's structures."]}}